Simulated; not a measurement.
{"formula": "SrLa3Cr4O12", "space_group": "Cm", "property": "surface energy and work function", "of": {"face": "(1 1 0)", "terminations": ["2 O, with O at 1.00 Å and La2Cr2 at 1.18 Å beneath it as cut", "2 O, with O at 1.04 Å, SrLaCr2 at 1.22 Å, O at 1.43 Å, 2 O at 2.45 Å, 2 O at 2.76 Å and O at 3.80 Å beneath it as cut"]}, "method": {"name": "r²SCAN on a slab", "program": "dft", "known_error": "In our r²SCAN tests on four faces of Fe and Ni, work functions were 0.25 to 1.0 eV too low, and Fe's mean surface energy matched measurement; other magnets' are untested."}, "notes": ["The slab was started in the crystal's magnetic order, and no other was tried at the face.", "The surface stress is rough: in our test on one face of a metal, it went from 0.8 to 1.9 N/m with the mesh and the thickness.", "The moments are sizes, for each element's outermost atoms, however deep those lie. Each is within a sphere whose radius is about 0.4 of its atom's shortest bond, so a change in that bond at the face changes the value by that alone.", "The slab's two sides differ, so its energy and stress are their means, and any pair of numbers is in the order of the terminations.", "The slab's atoms weren't shaken in DFT, so any distortion that orders the orbitals at the face may have been missed. In our tests with a U on six faces whose ions have a choice of orbitals, shaking lowered two surface energies, by 12 and 23%.", "The slab is bare and stoichiometric. A learned potential (PET-OMat) chose its cut and starting positions, from which r²SCAN relaxed it, with its middle held. A reconstruction may have been missed, and no other thickness was tried.", "The remaining notes are on the crystal's structure and ground state.", "Without a U, r²SCAN can turn an insulating oxide or halide with moments into a metal.", "r²SCAN can give a metal moments that are too large, or that the real one lacks, and can choose the wrong order."], "caution": "Some of these results are doubtful; see the notes after them.", "values": {"mean_surface_energy_J_per_m2": 1.46, "work_function_eV": [4.93, 4.79], "mean_tensile_surface_stress_averaged_over_directions_N_per_m": 0.9, "outer_atoms_move_out_from_slab_middle_A": [{"O": -0.21}, {"O": -0.21}], "moment_within_spheres_of_topmost_atoms_μB": [{"Cr": 2.08}, {"Cr": {"least": 1.45, "greatest": 2.18}}], "their_moment_within_spheres_in_the_crystal_μB": [{"Cr": 2.15}, {"Cr": 2.15}]}, "structure": {"cell": {"a": 7.776, "b": 7.648, "c": 7.764, "beta": 90.49}, "sites": [["Sr", "2a", 0, 0, 0], ["La", "2a", 0.0001, 0, 0.5049], ["La", "2a", 0.4977, 0, 0.0048], ["La", "2a", 0.5055, 0, 0.5015], ["Cr", "4b", 0.2515, 0.2501, 0.2507], ["Cr", "4b", 0.2513, 0.2501, 0.7534], ["O", "2a", 0.2282, 0, 0.2901], ["O", "2a", 0.2831, 0, 0.7193], ["O", "2a", 0.7152, 0, 0.7805], ["O", "2a", 0.7717, 0, 0.2244], ["O", "4b", 0.0011, 0.279, 0.2551], ["O", "4b", 0.0015, 0.2208, 0.7446], ["O", "4b", 0.2516, 0.2841, 0.5022], ["O", "4b", 0.2556, 0.2178, 0.0017]], "relaxed_in": "r²SCAN", "starting_structure": "a calculated one from the Materials Project", "slab": {"atoms": 80, "thickness_A": 10.9, "surface_cell": {"a": 7.76, "b": 10.91, "gamma": 89.7}}}, "ground_state": {"method": "r²SCAN", "program": "dft", "energy_above_hull_meV_per_atom": 0, "magnetic_order": "antiferromagnetic"}, "notes_on_the_results": {"notes": ["The cut breaks 18.9 La–O (2.53 to 3.00 Å), 9.4 Cr–O (1.93 to 1.96 Å) and 7.1 Sr–O (2.78 to 2.91 Å) bonds per nm², for the two new faces together.", "In r²SCAN+U (U = 1 eV on Cr) the crystal is a metal. Here it's relaxed and cut without the U, which our slabs keep only for closed shells, or for magnets with a clear gap. The slab's d or f electrons may still have settled in other orbitals than the crystal's, which isn't checked directly.", "Another cut of this face gives 1.45 J/m², as the mean of its two sides.", "The remaining notes are on the crystal's structure and ground state.", "The crystal's relaxation began in space group P1 with 20 atoms in the primitive cell, and ended within 0.03 Å of the higher symmetry of space group Cm.", "The ground state's Fermi level lies about 0.3 eV below a gap of about 1.7 eV, with 2 holes between them for every 40 atoms. A functional without exact exchange, or a high symmetry, can spread out a carrier that the real crystal traps."]}, "run_times": {"this_property": ["The learned potential PET-OMat, first guess at the structure, which DFT may not use (40 atoms): 17 s on 4 vCPUs (Intel Xeon).", "The learned potential PET-OMat, screening and relaxations of candidate slabs, 6 runs: from 11 s (at most 96 atoms) to 8.3 min (at most 163 atoms, 7 faces) on 16 vCPUs, summing to 23 min.", "r²SCAN relaxation in a fixed cell, 4 runs (80 atoms, spin-polarised, cell with vacuum): from 7.7 min (25 k-points, 8 steps) to 26 min (20 k-points, 9 steps) on 16 vCPUs, summing to 57 min.", "r²SCAN relaxation in a fixed cell, 2 runs (120 atoms, 16 k-points, spin-polarised, cell with vacuum): 25 min (12 steps) and 35 min (23 steps) on 32 vCPUs (Intel Xeon).", "r²SCAN single point, 9 runs (spin-polarised): from 2.3 min (40 atoms, 375 k-points) to 25 min (120 atoms, 25 k-points, cell with vacuum) on 16 vCPUs, summing to 75 min.", "r²SCAN single point with band energies (120 atoms, 25 k-points, bands at 14 k-points, spin-polarised, cell with vacuum): 15 min on 16 vCPUs (AMD EPYC).", "Together these used 77 vCPU-hours.", "These runs were for 6 cuts of its faces together."]}}